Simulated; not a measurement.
{"subject": "A step of wet etching: the Si–N bond of Si(NH₂)₃–NHSiH₃, attacked in water by water, helped by ethylenediamine, with 3 further water molecules", "context": "The cluster is a free molecule that stands for one site of silicon nitride, with no lattice to hold it. The etchant is met in amine etchants and strippers. Clusters and etchants are crossed systematically, so this needn't be a workable etch, and one step's rate isn't a film's etch rate.", "cluster_smiles": "N[Si:1](N)(N)[NH:2][SiH3]", "etchant_smiles": "[OH2:3].NCCN", "numbered_atoms": "1 is the centre, 2 leaves it, and 3 or an atom like it attacks. Protons on N, O, S and halogens are free to move, so the names are of the starting forms.", "total_charge": 0, "method": {"search": "A learned potential (OrbMol-v2), with a correction for the solvent that we fitted to DFT, searched at random for the complexes, intermediates and saddles, with protons passing directly or by way of the other molecules. It kept only paths on which the named etchant breaks the named bond, though a water may bind the centre too, and which leave the cluster's other bonds whole. So an attack by another of the molecules, on another bond or on a capping group may be faster. Most of that search ran on a quicker network that we taught to copy the potential, which then refined the lowest. All structures are closed shells, so no path by way of radicals, or of the solid's own electrons and holes, was searched.", "structures_and_vibrations": "B3LYP-D4 in PySCF, in a C-PCM continuum of water with SMD's radii (but at least 2 Å for metals), then converged the lowest candidates, followed each saddle downhill to both its ends by relaxations in short steps, and gave the vibrations, by differences of its forces. Its basis is def2-SVP on H to F, and def2-TZVP on heavier atoms without the main groups' f functions, with diffuse functions on N, chalcogens and halogens. Every structure, vibration and energy here is from DFT or beyond. ", "energies": "Final energies are single points by PySCF, in the def2-TZVPD basis with density fitting, in SMD's continuum of water at 25 °C, with SMD18's radii for Br and I and at least 2 Å for each metal. Elements past Kr have def2's scalar-relativistic core potentials, and there is no other relativity, no spin–orbit coupling and no counterpoise correction. The second continuum is C-PCM, with 1.2 times the van der Waals radii (1.32 Å for H, and at least 2.4 Å for metals) and no surface tensions. The values in a vacuum are on the same structures. There most ions with two or more negative charges don't bind their last electrons, which only the basis holds in. CCSD(T) is a composite estimate of its basis limit in a vacuum, with ωB97M-V's solvation energy added: Hartree–Fock in quadruple zeta, MP2's correlation extrapolated from triple and quadruple zeta (both by PySCF), and Psi4's DLPNO-CCSD(T) less its local MP2 in triple zeta, with its normal cut-offs, but for a tight one on pairs and looser ones on triples. The bases are jun-cc-pV(n+d)Z for H, B to F and Al to Cl, cc-pwCVnZ for the d block, and aug-cc-pwCVnZ less its highest diffuse shell for the heavier p block, with core potentials from Cu on. The d block's outer cores and the heavier p block's d shells are correlated, and other cores are frozen. On 14 small reactions of ours, the local approximation was 0.014 eV (0.6% of their mean size) from canonical CCSD(T) on average, and at most 0.04 eV (3%), and bound every complex a little too weakly.", "charges_and_bond_orders": "Charges, Wiberg's bond orders (both in intrinsic atomic orbitals) and frontier levels are ωB97M-V's in SMD. Atoms are numbered by their lines in that point's own structure, and angles are in degrees.", "free_energies": "A free energy adds to each method's energy the zero-point and thermal terms of a rigid rotor and harmonic oscillator, with Grimme's free-rotor entropy for soft modes, at 1 mol/L. Each state is the lowest arrangement that was found for it, with no symmetry number or entropy of conformers, so values are for one bond. Changes of conformer and of hydrogen bonds, the moves of protons away from an intermediate's centre or within the reactants' and products' complexes, and a metal's uptake of water are all taken to be fast.", "barriers_and_rates": "The barrier is the largest rise in free energy along the path, from the separate reactants, their complex, or any intermediate that is reached before that rise's top. B3LYP-D4, with estimated thermal terms, judges which minima off the path are so reached. But where such a minimum seemed deep enough to raise the barrier, and its way in lay within about 30 kJ/mol of that top, ωB97M-V at 25 °C settles it for all methods. Every method's barrier is along the path that is lowest by ωB97M-V, which needn't be its own lowest. Rates are Eyring's, with no tunnelling or recrossing. The continuum is that of pure water at 25 °C at every temperature, which is a rough stand-in for a hot or concentrated bath, and its own entropy is counted in the energy. Bringing molecules together costs a gas's entropy here, so a barrier from the separate reactants probably grows too fast with temperature, by roughly 15 kJ/mol in 100 K, and these rates give no reliable activation energy."}, "known_errors": "These calculations missed their check against measurements, in every method. On 31 measured rates of molecules in water, ωB97M-V's barriers are 13 kJ/mol (17%) off on average, which is over a hundredfold in rate. It orders 49 of 53 clearly different pairs of molecules' rates rightly, but its differences are about as far off as the measured ones are large. Against 19 etch rates of Si, Ge and their compounds, each taken as one site's barrier, it's 27 kJ/mol (30%) off, and orders only 16 of 21 clear pairs rightly, so it doesn't predict selectivities. Its 22 activation energies are 30 kJ/mol (51%) too low on average. No molecule tested an oxidation, fluoride's attack on Si, or any bond of Si or Ge but Si–O, and nothing tested HfO₂, ZrO₂, a low-k film or any III–V compound but AlN. For Si–N bonds, ωB97M-V's barriers are 38 kJ/mol (40%) too low on average against six etch rates of silicon nitride, and they wrongly make it faster than silica in dilute HF. Water's own path also runs in such a bath, so a barrier above water's doesn't mean that this etchant slows the step. In our own tests, three new searches in place of the one, with an earlier and less thorough way of following them up, moved 102 barriers by 4 kJ/mol (6%) on average, 13 of them by over 10, and by at most 26. Converging and vibrating the structures again in a triple-zeta basis on every atom moved 21 smaller cases' barriers by 1.2 kJ/mol (1.4%) on average, and by at most 4. The forces leave out the grid's response. Adding it, on a finer grid, moved 34 structures' free energies by 0.3 kJ/mol on average (0.4% of a typical barrier), and by at most 3.", "separate_reactants": {"about": "The zero of every level is the cluster alone at 1 mol/L, and the etchant together with its waters at 1 mol/L, each in the continuum.", "cluster": {"centre": "Si2", "centre's_charge": 1.74, "centre's_neighbours": [{"atoms": "Si2–N5", "group": "NH(Si), which leaves", "length_ang": 1.733, "bond_order": 0.74, "charge": -1.2, "hydrogen_bonds_accepted": 0}, {"atoms": "Si2–N1", "group": "NH₂", "length_ang": 1.723, "bond_order": 0.79, "charge": -1.05, "hydrogen_bonds_accepted": 0, "angle_from_the_leaving_atom": 103}, {"atoms": "Si2–N3", "group": "NH₂", "length_ang": 1.719, "bond_order": 0.81, "charge": -1.06, "hydrogen_bonds_accepted": 0, "angle_from_the_leaving_atom": 121}, {"atoms": "Si2–N4", "group": "NH₂", "length_ang": 1.72, "bond_order": 0.81, "charge": -1.05, "hydrogen_bonds_accepted": 0, "angle_from_the_leaving_atom": 104}], "highest_filled_eV": -9.282, "lowest_empty_eV": 0.824}, "etchant_with_its_waters": {"molecules": "C₂H₈N₂ + 4 H₂O", "highest_filled_eV": -9.673}}, "mechanism": "associative: the centre takes a new group, and the bond breaks afterwards", "lowest_path_found": [{"point": "the reactants' complex", "molecules": "Si₂H₁₀N₄ + C₂H₈N₂ + 4 H₂O", "free_energy_at_25_C_kJ_per_mol": {"ωB97M-V": 17.4, "PBE0-D3(BJ)": 11.3, "r²SCAN-D4": 13.9, "LC-ωPBE-D3(BJ)": 14.9, "ωB97M-V in C-PCM": 25.0}, "energy_without_thermal_terms_by_ωB97M-V_kJ_per_mol": -44.5, "centre": "Si2", "centre's_charge": 1.73, "centre's_neighbours": [{"atoms": "Si2–N5", "group": "NH(Si), which leaves", "length_ang": 1.733, "bond_order": 0.74, "charge": -1.19, "hydrogen_bonds_accepted": 0}, {"atoms": "Si2–N1", "group": "NH₂", "length_ang": 1.708, "bond_order": 0.83, "charge": -1.04, "hydrogen_bonds_accepted": 0, "angle_from_the_leaving_atom": 121}, {"atoms": "Si2–N3", "group": "NH₂", "length_ang": 1.733, "bond_order": 0.78, "charge": -1.01, "hydrogen_bonds_accepted": 1, "angle_from_the_leaving_atom": 104}, {"atoms": "Si2–N4", "group": "NH₂", "length_ang": 1.733, "bond_order": 0.78, "charge": -1.01, "hydrogen_bonds_accepted": 1, "angle_from_the_leaving_atom": 104}]}, {"point": "saddle 1", "what": "Between the two ends of its descents, Si2–O12 forms.", "unstable_mode_per_cm": "91i", "that_mode_mostly_changes": ["Si2–O12"], "free_energy_at_25_C_kJ_per_mol": {"ωB97M-V": 65.7, "PBE0-D3(BJ)": 64.7, "r²SCAN-D4": 61.9, "LC-ωPBE-D3(BJ)": 65.5, "ωB97M-V in C-PCM": 71.9}, "energy_without_thermal_terms_by_ωB97M-V_kJ_per_mol": -0.8, "centre": "Si2", "centre's_charge": 1.71, "centre's_neighbours": [{"atoms": "Si2–N5", "group": "NH(Si), which leaves", "length_ang": 1.738, "bond_order": 0.76, "charge": -1.18, "hydrogen_bonds_accepted": 0}, {"atoms": "Si2–N1", "group": "NH₂", "length_ang": 1.787, "bond_order": 0.69, "charge": -1.0, "hydrogen_bonds_accepted": 1, "angle_from_the_leaving_atom": 103}, {"atoms": "Si2–N3", "group": "NH₂", "length_ang": 1.751, "bond_order": 0.74, "charge": -0.99, "hydrogen_bonds_accepted": 1, "angle_from_the_leaving_atom": 116}, {"atoms": "Si2–N4", "group": "NH₂", "length_ang": 1.748, "bond_order": 0.75, "charge": -1.0, "hydrogen_bonds_accepted": 1, "angle_from_the_leaving_atom": 118}, {"atoms": "Si2–O12", "group": "OH₂", "length_ang": 2.307, "bond_order": 0.2, "charge": -0.77, "hydrogen_bonds_accepted": 0, "angle_from_the_leaving_atom": 81}]}, {"point": "intermediate 1", "what": "an adduct", "molecules": "Si₂H₁₂N₄O + C₂H₈N₂ + 3 H₂O", "free_energy_at_25_C_kJ_per_mol": {"ωB97M-V": 62.6, "PBE0-D3(BJ)": 57.5, "r²SCAN-D4": 53.6, "LC-ωPBE-D3(BJ)": 58.9, "ωB97M-V in C-PCM": 68.9}, "energy_without_thermal_terms_by_ωB97M-V_kJ_per_mol": -5.3, "centre": "Si2", "centre's_charge": 1.69, "centre's_neighbours": [{"atoms": "Si2–N5", "group": "NH(Si), which leaves", "length_ang": 1.752, "bond_order": 0.74, "charge": -1.17, "hydrogen_bonds_accepted": 0}, {"atoms": "Si2–N1", "group": "NH₂", "length_ang": 1.814, "bond_order": 0.65, "charge": -1.0, "hydrogen_bonds_accepted": 1, "angle_from_the_leaving_atom": 99}, {"atoms": "Si2–N3", "group": "NH₂", "length_ang": 1.762, "bond_order": 0.73, "charge": -0.99, "hydrogen_bonds_accepted": 1, "angle_from_the_leaving_atom": 117}, {"atoms": "Si2–N4", "group": "NH₂", "length_ang": 1.762, "bond_order": 0.73, "charge": -0.99, "hydrogen_bonds_accepted": 1, "angle_from_the_leaving_atom": 120}, {"atoms": "Si2–O12", "group": "OH₂", "length_ang": 2.04, "bond_order": 0.32, "charge": -0.75, "hydrogen_bonds_accepted": 0, "angle_from_the_leaving_atom": 84}]}, {"point": "saddle 2", "what": "Between the two ends of its descents, H36 moves from O12 to N8.", "unstable_mode_per_cm": "858i", "that_mode_mostly_changes": ["N8–H36", "O12–H36"], "free_energy_at_25_C_kJ_per_mol": {"ωB97M-V": 65.0, "PBE0-D3(BJ)": 55.0, "r²SCAN-D4": 48.9, "LC-ωPBE-D3(BJ)": 57.8, "ωB97M-V in C-PCM": 74.0}, "energy_without_thermal_terms_by_ωB97M-V_kJ_per_mol": 2.0, "centre": "Si2", "centre's_charge": 1.69, "centre's_neighbours": [{"atoms": "Si2–N5", "group": "NH(Si), which leaves", "length_ang": 1.761, "bond_order": 0.72, "charge": -1.17, "hydrogen_bonds_accepted": 0}, {"atoms": "Si2–N1", "group": "NH₂", "length_ang": 1.844, "bond_order": 0.6, "charge": -1.0, "hydrogen_bonds_accepted": 1, "angle_from_the_leaving_atom": 96}, {"atoms": "Si2–N3", "group": "NH₂", "length_ang": 1.773, "bond_order": 0.71, "charge": -0.99, "hydrogen_bonds_accepted": 1, "angle_from_the_leaving_atom": 117}, {"atoms": "Si2–N4", "group": "NH₂", "length_ang": 1.772, "bond_order": 0.71, "charge": -0.99, "hydrogen_bonds_accepted": 1, "angle_from_the_leaving_atom": 121}, {"atoms": "Si2–O12", "group": "OH₂", "length_ang": 1.902, "bond_order": 0.42, "charge": -0.82, "hydrogen_bonds_accepted": 0, "angle_from_the_leaving_atom": 88}], "other_changing_bonds": [{"atoms": "N8–H36", "length_ang": 1.299, "bond_order": 0.43}, {"atoms": "O12–H36", "length_ang": 1.207, "bond_order": 0.43}], "other_imaginary_modes_counted_as_real_per_cm": ["33i"]}, {"point": "intermediate 2", "what": "an adduct", "molecules": "Si₂H₁₁N₄O⁻ + C₂H₉N₂⁺ + 3 H₂O", "free_energy_at_25_C_kJ_per_mol": {"ωB97M-V": 59.3, "PBE0-D3(BJ)": 49.5, "r²SCAN-D4": 45.7, "LC-ωPBE-D3(BJ)": 57.1, "ωB97M-V in C-PCM": 62.4}, "energy_without_thermal_terms_by_ωB97M-V_kJ_per_mol": -24.2, "centre": "Si2", "centre's_charge": 1.7, "centre's_neighbours": [{"atoms": "Si2–N5", "group": "NH(Si), which leaves", "length_ang": 1.772, "bond_order": 0.71, "charge": -1.18, "hydrogen_bonds_accepted": 0}, {"atoms": "Si2–N1", "group": "NH₂", "length_ang": 1.863, "bond_order": 0.58, "charge": -0.99, "hydrogen_bonds_accepted": 1, "angle_from_the_leaving_atom": 95}, {"atoms": "Si2–N3", "group": "NH₂", "length_ang": 1.784, "bond_order": 0.7, "charge": -1.0, "hydrogen_bonds_accepted": 1, "angle_from_the_leaving_atom": 119}, {"atoms": "Si2–N4", "group": "NH₂", "length_ang": 1.779, "bond_order": 0.7, "charge": -0.99, "hydrogen_bonds_accepted": 1, "angle_from_the_leaving_atom": 120}, {"atoms": "Si2–O7", "group": "OH", "length_ang": 1.846, "bond_order": 0.48, "charge": -0.91, "hydrogen_bonds_accepted": 1, "angle_from_the_leaving_atom": 90}]}, {"point": "saddle 3", "what": "Between the two ends of its descents, H35 moves from O12 to N1.", "unstable_mode_per_cm": "979i", "that_mode_mostly_changes": ["N1–H35", "O12–H35"], "free_energy_at_25_C_kJ_per_mol": {"ωB97M-V": 59.8, "PBE0-D3(BJ)": 47.9, "r²SCAN-D4": 41.5, "LC-ωPBE-D3(BJ)": 52.4, "ωB97M-V in C-PCM": 69.2}, "energy_without_thermal_terms_by_ωB97M-V_kJ_per_mol": -10.6, "centre": "Si2", "centre's_charge": 1.7, "centre's_neighbours": [{"atoms": "Si2–N5", "group": "NH(Si), which leaves", "length_ang": 1.783, "bond_order": 0.67, "charge": -1.17, "hydrogen_bonds_accepted": 1}, {"atoms": "Si2–N1", "group": "NH₂", "length_ang": 1.912, "bond_order": 0.53, "charge": -0.9, "hydrogen_bonds_accepted": 1, "angle_from_the_leaving_atom": 90}, {"atoms": "Si2–N3", "group": "NH₂", "length_ang": 1.744, "bond_order": 0.79, "charge": -1.04, "hydrogen_bonds_accepted": 0, "angle_from_the_leaving_atom": 121}, {"atoms": "Si2–N4", "group": "NH₂", "length_ang": 1.78, "bond_order": 0.69, "charge": -0.99, "hydrogen_bonds_accepted": 1, "angle_from_the_leaving_atom": 117}, {"atoms": "Si2–O7", "group": "OH", "length_ang": 1.813, "bond_order": 0.5, "charge": -0.9, "hydrogen_bonds_accepted": 1, "angle_from_the_leaving_atom": 90}], "other_changing_bonds": [{"atoms": "N1–H35", "length_ang": 1.339, "bond_order": 0.41}, {"atoms": "O12–H35", "length_ang": 1.189, "bond_order": 0.46}]}, {"point": "intermediate 3", "what": "an adduct", "molecules": "Si₂H₁₂N₄O + C₂H₈N₂ + 3 H₂O", "free_energy_at_25_C_kJ_per_mol": {"ωB97M-V": -3.7, "PBE0-D3(BJ)": -4.9, "r²SCAN-D4": -10.2, "LC-ωPBE-D3(BJ)": -4.7, "ωB97M-V in C-PCM": 6.1}, "energy_without_thermal_terms_by_ωB97M-V_kJ_per_mol": -79.5, "centre": "Si2", "centre's_charge": 1.72, "centre's_neighbours": [{"atoms": "Si2–N5", "group": "NH(Si), which leaves", "length_ang": 1.746, "bond_order": 0.74, "charge": -1.18, "hydrogen_bonds_accepted": 0}, {"atoms": "Si2–N1", "group": "NH₃", "length_ang": 2.136, "bond_order": 0.34, "charge": -0.77, "hydrogen_bonds_accepted": 0, "angle_from_the_leaving_atom": 87}, {"atoms": "Si2–N3", "group": "NH₂", "length_ang": 1.762, "bond_order": 0.74, "charge": -1.0, "hydrogen_bonds_accepted": 1, "angle_from_the_leaving_atom": 121}, {"atoms": "Si2–N4", "group": "NH₂", "length_ang": 1.762, "bond_order": 0.73, "charge": -1.0, "hydrogen_bonds_accepted": 1, "angle_from_the_leaving_atom": 120}, {"atoms": "Si2–O12", "group": "OH", "length_ang": 1.722, "bond_order": 0.61, "charge": -0.91, "hydrogen_bonds_accepted": 1, "angle_from_the_leaving_atom": 93}]}, {"point": "saddle 4", "what": "Between the two ends of its descents, H39 moves from N8 to N5.", "unstable_mode_per_cm": "1124i", "that_mode_mostly_changes": ["N5–H39", "N8–H39"], "free_energy_at_25_C_kJ_per_mol": {"ωB97M-V": 65.8, "PBE0-D3(BJ)": 53.2, "r²SCAN-D4": 44.4, "LC-ωPBE-D3(BJ)": 55.6, "ωB97M-V in C-PCM": 79.6}, "energy_without_thermal_terms_by_ωB97M-V_kJ_per_mol": -4.0, "centre": "Si2", "centre's_charge": 1.7, "centre's_neighbours": [{"atoms": "Si2–N5", "group": "NH(Si), which leaves", "length_ang": 1.922, "bond_order": 0.5, "charge": -1.05, "hydrogen_bonds_accepted": 1}, {"atoms": "Si2–N1", "group": "NH₂", "length_ang": 1.73, "bond_order": 0.81, "charge": -1.04, "hydrogen_bonds_accepted": 0, "angle_from_the_leaving_atom": 93}, {"atoms": "Si2–N3", "group": "NH₂", "length_ang": 1.755, "bond_order": 0.73, "charge": -1.01, "hydrogen_bonds_accepted": 1, "angle_from_the_leaving_atom": 91}, {"atoms": "Si2–N4", "group": "NH₃", "length_ang": 1.994, "bond_order": 0.43, "charge": -0.77, "hydrogen_bonds_accepted": 0, "angle_from_the_leaving_atom": 178}, {"atoms": "Si2–O12", "group": "OH", "length_ang": 1.676, "bond_order": 0.7, "charge": -0.91, "hydrogen_bonds_accepted": 1, "angle_from_the_leaving_atom": 92}], "other_changing_bonds": [{"atoms": "N5–H39", "length_ang": 1.311, "bond_order": 0.42}, {"atoms": "N8–H39", "length_ang": 1.301, "bond_order": 0.43}]}, {"point": "intermediate 4", "what": "an adduct", "molecules": "Si₂H₁₃N₄O⁺ + C₂H₈N₂ + OH⁻ + 2 H₂O", "free_energy_at_25_C_kJ_per_mol": {"ωB97M-V": 53.5, "PBE0-D3(BJ)": 47.0, "r²SCAN-D4": 41.0, "LC-ωPBE-D3(BJ)": 46.8, "ωB97M-V in C-PCM": 66.3}, "energy_without_thermal_terms_by_ωB97M-V_kJ_per_mol": -23.7, "centre": "Si2", "centre's_charge": 1.71, "centre's_neighbours": [{"atoms": "Si2–N5", "group": "NH₂(Si), which leaves", "length_ang": 2.009, "bond_order": 0.42, "charge": -0.95, "hydrogen_bonds_accepted": 0}, {"atoms": "Si2–N1", "group": "NH₂", "length_ang": 1.727, "bond_order": 0.81, "charge": -1.04, "hydrogen_bonds_accepted": 0, "angle_from_the_leaving_atom": 90}, {"atoms": "Si2–N3", "group": "NH₂", "length_ang": 1.746, "bond_order": 0.75, "charge": -1.01, "hydrogen_bonds_accepted": 1, "angle_from_the_leaving_atom": 90}, {"atoms": "Si2–N4", "group": "NH₃", "length_ang": 1.952, "bond_order": 0.47, "charge": -0.78, "hydrogen_bonds_accepted": 0, "angle_from_the_leaving_atom": 179}, {"atoms": "Si2–O12", "group": "OH", "length_ang": 1.663, "bond_order": 0.72, "charge": -0.92, "hydrogen_bonds_accepted": 1, "angle_from_the_leaving_atom": 91}]}, {"point": "saddle 5", "what": "Between the two ends of its descents, H34 moves from O12 to O13.", "unstable_mode_per_cm": "519i", "that_mode_mostly_changes": ["O13–H34", "O12–H34"], "free_energy_at_25_C_kJ_per_mol": {"ωB97M-V": 42.0, "PBE0-D3(BJ)": 34.9, "r²SCAN-D4": 27.8, "LC-ωPBE-D3(BJ)": 34.5, "ωB97M-V in C-PCM": 60.4}, "energy_without_thermal_terms_by_ωB97M-V_kJ_per_mol": -26.9, "note": "By ωB97M-V, with the thermal terms, it lies under a neighbouring minimum, and so is no barrier from that side.", "centre": "Si2", "centre's_charge": 1.71, "centre's_neighbours": [{"atoms": "Si2–N5", "group": "NH₂(Si), which leaves", "length_ang": 1.975, "bond_order": 0.44, "charge": -0.95, "hydrogen_bonds_accepted": 0}, {"atoms": "Si2–N1", "group": "NH₂", "length_ang": 1.749, "bond_order": 0.76, "charge": -1.0, "hydrogen_bonds_accepted": 1, "angle_from_the_leaving_atom": 91}, {"atoms": "Si2–N3", "group": "NH₂", "length_ang": 1.751, "bond_order": 0.75, "charge": -1.02, "hydrogen_bonds_accepted": 1, "angle_from_the_leaving_atom": 92}, {"atoms": "Si2–N4", "group": "NH₃", "length_ang": 2.023, "bond_order": 0.41, "charge": -0.76, "hydrogen_bonds_accepted": 0, "angle_from_the_leaving_atom": 179}, {"atoms": "Si2–O12", "group": "OH", "length_ang": 1.63, "bond_order": 0.81, "charge": -1.01, "hydrogen_bonds_accepted": 0, "angle_from_the_leaving_atom": 89}], "other_changing_bonds": [{"atoms": "O12–H34", "length_ang": 1.14, "bond_order": 0.49}, {"atoms": "O13–H34", "length_ang": 1.295, "bond_order": 0.36}]}, {"point": "intermediate 5", "what": "an adduct", "molecules": "Si₂H₁₂N₄O + C₂H₈N₂ + 3 H₂O", "free_energy_at_25_C_kJ_per_mol": {"ωB97M-V": 27.5, "PBE0-D3(BJ)": 24.5, "r²SCAN-D4": 18.7, "LC-ωPBE-D3(BJ)": 23.2, "ωB97M-V in C-PCM": 38.4}, "energy_without_thermal_terms_by_ωB97M-V_kJ_per_mol": -47.2, "centre": "Si2", "centre's_charge": 1.7, "centre's_neighbours": [{"atoms": "Si2–N5", "group": "NH₂(Si), which leaves", "length_ang": 2.002, "bond_order": 0.41, "charge": -0.95, "hydrogen_bonds_accepted": 0}, {"atoms": "Si2–N1", "group": "NH₂", "length_ang": 1.765, "bond_order": 0.72, "charge": -1.0, "hydrogen_bonds_accepted": 1, "angle_from_the_leaving_atom": 92}, {"atoms": "Si2–N3", "group": "NH₂", "length_ang": 1.734, "bond_order": 0.79, "charge": -1.05, "hydrogen_bonds_accepted": 0, "angle_from_the_leaving_atom": 91}, {"atoms": "Si2–N4", "group": "NH₃", "length_ang": 2.032, "bond_order": 0.39, "charge": -0.76, "hydrogen_bonds_accepted": 0, "angle_from_the_leaving_atom": 179}, {"atoms": "Si2–O12", "group": "O", "length_ang": 1.614, "bond_order": 0.86, "charge": -1.08, "hydrogen_bonds_accepted": 2, "angle_from_the_leaving_atom": 90}]}, {"point": "saddle 6", "what": "Between the two ends of its descents, Si2–N5 breaks.", "unstable_mode_per_cm": "125i", "that_mode_mostly_changes": ["Si2–N5"], "free_energy_at_25_C_kJ_per_mol": {"ωB97M-V": 36.0, "PBE0-D3(BJ)": 36.1, "r²SCAN-D4": 29.3, "LC-ωPBE-D3(BJ)": 37.3, "ωB97M-V in C-PCM": 51.5}, "energy_without_thermal_terms_by_ωB97M-V_kJ_per_mol": -34.9, "centre": "Si2", "centre's_charge": 1.73, "centre's_neighbours": [{"atoms": "Si2–N5", "group": "NH₂(Si), which leaves", "length_ang": 2.523, "bond_order": 0.17, "charge": -0.99, "hydrogen_bonds_accepted": 0}, {"atoms": "Si2–N1", "group": "NH₂", "length_ang": 1.748, "bond_order": 0.73, "charge": -1.01, "hydrogen_bonds_accepted": 1, "angle_from_the_leaving_atom": 84}, {"atoms": "Si2–N3", "group": "NH₂", "length_ang": 1.725, "bond_order": 0.81, "charge": -1.04, "hydrogen_bonds_accepted": 0, "angle_from_the_leaving_atom": 84}, {"atoms": "Si2–N4", "group": "NH₃", "length_ang": 1.934, "bond_order": 0.46, "charge": -0.76, "hydrogen_bonds_accepted": 0, "angle_from_the_leaving_atom": 175}, {"atoms": "Si2–O12", "group": "O", "length_ang": 1.587, "bond_order": 0.98, "charge": -1.07, "hydrogen_bonds_accepted": 2, "angle_from_the_leaving_atom": 86}]}, {"point": "the products' complex", "molecules": "SiH₇N₃O + C₂H₈N₂ + SiH₅N + 3 H₂O", "free_energy_at_25_C_kJ_per_mol": {"ωB97M-V": -12.7, "PBE0-D3(BJ)": -18.2, "r²SCAN-D4": -20.4, "LC-ωPBE-D3(BJ)": -12.0, "ωB97M-V in C-PCM": -9.5}, "energy_without_thermal_terms_by_ωB97M-V_kJ_per_mol": -69.9, "centre": "Si2", "centre's_charge": 1.78, "centre's_neighbours": [{"atoms": "Si2–N5", "group": "NH₂(Si), which leaves", "length_ang": 4.317, "bond_order": 0, "charge": -1.04, "hydrogen_bonds_accepted": 1}, {"atoms": "Si2–N1", "group": "NH₂", "length_ang": 1.736, "bond_order": 0.76, "charge": -1.02, "hydrogen_bonds_accepted": 1}, {"atoms": "Si2–N3", "group": "NH₂", "length_ang": 1.734, "bond_order": 0.77, "charge": -1.02, "hydrogen_bonds_accepted": 1}, {"atoms": "Si2–N4", "group": "NH₂", "length_ang": 1.698, "bond_order": 0.85, "charge": -1.06, "hydrogen_bonds_accepted": 0}, {"atoms": "Si2–O14", "group": "OH", "length_ang": 1.648, "bond_order": 0.74, "charge": -0.93, "hydrogen_bonds_accepted": 1}]}], "another_path": {"mechanism": "associative: the centre takes a new group, and the bond breaks afterwards", "points": ["the reactants' complex", {"point": "saddle 7", "what": "Between the two ends of its descents, Si2–O12 forms and H36 moves from O12 to N8.", "unstable_mode_per_cm": "798i", "that_mode_mostly_changes": ["N8–H36", "O12–H36"], "free_energy_at_25_C_kJ_per_mol": {"ωB97M-V": 66.8, "PBE0-D3(BJ)": 56.8, "r²SCAN-D4": 51.4, "LC-ωPBE-D3(BJ)": 60.0, "ωB97M-V in C-PCM": 73.1}, "energy_without_thermal_terms_by_ωB97M-V_kJ_per_mol": 3.2, "centre": "Si2", "centre's_charge": 1.69, "centre's_neighbours": [{"atoms": "Si2–N5", "group": "NH(Si), which leaves", "length_ang": 1.761, "bond_order": 0.72, "charge": -1.17, "hydrogen_bonds_accepted": 0}, {"atoms": "Si2–N1", "group": "NH₂", "length_ang": 1.84, "bond_order": 0.61, "charge": -1.0, "hydrogen_bonds_accepted": 1, "angle_from_the_leaving_atom": 96}, {"atoms": "Si2–N3", "group": "NH₂", "length_ang": 1.77, "bond_order": 0.72, "charge": -1.0, "hydrogen_bonds_accepted": 1, "angle_from_the_leaving_atom": 117}, {"atoms": "Si2–N4", "group": "NH₂", "length_ang": 1.77, "bond_order": 0.72, "charge": -0.99, "hydrogen_bonds_accepted": 1, "angle_from_the_leaving_atom": 120}, {"atoms": "Si2–O12", "group": "OH₂", "length_ang": 1.925, "bond_order": 0.41, "charge": -0.81, "hydrogen_bonds_accepted": 0, "angle_from_the_leaving_atom": 89}], "other_changing_bonds": [{"atoms": "N8–H36", "length_ang": 1.32, "bond_order": 0.41}, {"atoms": "O12–H36", "length_ang": 1.188, "bond_order": 0.45}]}, "intermediate 2", "saddle 3", "intermediate 3", "saddle 4", "intermediate 4", "saddle 5", "intermediate 5", "saddle 6", "the products' complex"]}, "net_reaction": {"about": "That bond's reaction with the neutral reagent, between separate molecules in the continuum with no explicit water, each at 1 mol/L but for water, which is pure. Against eight measured equilibria, ωB97M-V's net reactions are 28 kJ/mol (109%) too favourable for the four in which HF replaces a borate's OH, and 6 (47%) off on average for the rest.", "smiles": "N[Si](N)(N)N[SiH3] + O >> N[SiH3] + N[Si](N)(N)O", "free_energy_at_25_C_kJ_per_mol": {"ωB97M-V": -40.0, "PBE0-D3(BJ)": -36.6, "r²SCAN-D4": -42.0, "LC-ωPBE-D3(BJ)": -35.9, "CCSD(T)": -38.2, "ωB97M-V in C-PCM": -43.5}, "energy_without_thermal_terms_by_ωB97M-V_kJ_per_mol": -24.2}, "other_saddles_or_held_points": {"about": "These are the structures' own B3LYP-D4 energies, with no thermal terms, above the reactants' complex. None is on the paths above.", "list": [{"between": ["intermediate 3", "a side reaction's product"], "is_a_saddle": true, "energy_kJ_per_mol": 35.3, "changing_bonds_ang": ["Si–N 2.15", "O–H 1.10", "O–H 1.36"]}, {"between": ["intermediate 5", "a side reaction's product"], "is_a_saddle": true, "energy_kJ_per_mol": 35.6, "changing_bonds_ang": ["Si–N 2.13", "N–H 1.32", "N–H 1.28"]}, {"between": ["the products' complex", "an adduct"], "is_a_saddle": true, "energy_kJ_per_mol": 36.6, "changing_bonds_ang": ["Si–N 2.43"]}, {"between": ["intermediate 2", "an adduct"], "is_a_saddle": true, "energy_kJ_per_mol": 57.2, "changing_bonds_ang": ["N–H 1.37", "N–H 1.24"]}, {"between": ["intermediate 3", "intermediate 1"], "is_a_saddle": true, "energy_kJ_per_mol": 61.5, "changing_bonds_ang": ["N–H 1.26", "O–H 1.26", "N–H 1.58", "O–H 1.05"]}]}, "starts_in_the_search": 9939, "series": ["Si–NHSiH₃, with NH₂ or OH on the centre, in which what changes is the number of OH groups on the centre", "Si–NHSiH₃, with NH₂ or F on the centre, in which what changes is the number of F groups on the centre", "Si–NHSiH₃, with NH₂ or H on the centre, in which what changes is the number of H groups on the centre", "Si–NHSiH₃, with NH₂ or CH₃ on the centre, in which what changes is the number of CH₃ groups on the centre", "Si–NHSiH₃, with NH₂ or SiH₃ on the centre, in which what changes is the number of SiH₃ groups on the centre", "Si–NHSiH₃, with NH₂ or OSiH₃ on the centre, in which what changes is the number of OSiH₃ groups on the centre", "Si(NH₂)–NHSiH₃, with NH₂ or NHSiH₃ on the centre, in which what changes is the number of NHSiH₃ groups on the centre", "Si(NH₂)₃ bound to N, in which what changes is the group that leaves", "Si(NH₂)₃ bound to SiH₃ through a bridge, in which what changes is the bridge", "Si(NH₂)₃–NHSiH₃ with each etchant"], "structures_ang": {"the separate cluster": ["N -0.501 1.489 0.628", "Si 0.413 0.029 0.599", "N 2.025 0.571 0.354", "N 0.536 -1.035 1.945", "N -0.399 -0.903 -0.616", "Si -1.293 -0.331 -1.976", "H -0.137 2.301 1.121", "H -1.515 1.454 0.710", "H 2.795 -0.093 0.399", "H 2.219 1.297 -0.332", "H -0.263 -1.604 2.216", "H 1.068 -0.753 2.766", "H -0.229 -1.908 -0.598", "H -1.598 -1.494 -2.849", "H -0.539 0.672 -2.774", "H -2.581 0.309 -1.592"], "the reactants' complex": ["N 0.353 -0.427 1.818", "Si -1.146 0.351 1.560", "N -0.851 1.982 2.065", "N -2.288 -0.677 2.360", "N -1.800 0.528 -0.035", "Si -3.014 -0.341 -0.909", "O 3.225 1.237 1.524", "N 0.653 -1.167 -1.581", "C 1.934 -0.451 -1.615", "C 1.984 0.755 -2.551", "N 1.022 1.801 -2.170", "O -1.940 -3.347 1.276", "O 1.339 2.833 0.376", "O 0.615 -3.262 0.134", "H 0.448 -1.421 1.626", "H 1.227 0.060 1.627", "H -1.606 2.656 1.941", "H -0.428 2.121 2.983", "H -2.074 -0.928 3.325", "H -3.279 -0.443 2.292", "H -1.463 1.358 -0.526", "H -3.445 0.507 -2.050", "H -2.521 -1.632 -1.456", "H -4.190 -0.645 -0.055", "H 2.563 1.851 1.111", "H 3.432 1.638 2.381", "H 0.355 -1.422 -2.525", "H -0.081 -0.576 -1.182", "H 2.721 -1.158 -1.922", "H 2.168 -0.133 -0.587", "H 2.996 1.189 -2.507", "H 1.824 0.409 -3.591", "H 1.122 2.605 -2.792", "H 0.064 1.469 -2.309", "H -2.082 -2.439 1.634", "H -1.046 -3.316 0.864", "H 0.548 2.584 0.914", "H 1.191 2.434 -0.535", "H 0.652 -2.512 -0.551", "H 0.818 -4.072 -0.357"], "saddle 1": ["N -1.466 0.280 2.844", "Si -0.286 -0.175 1.582", "N -0.742 1.062 0.430", "N -0.833 -1.813 1.312", "N 1.243 0.053 2.377", "Si 2.851 -0.445 2.018", "O -4.035 0.106 1.843", "N -0.102 -1.456 -2.450", "C 0.655 -0.718 -3.477", "C 0.892 0.750 -3.121", "N 1.896 0.939 -2.059", "O 1.121 -0.802 -0.136", "O -3.150 -1.524 -0.303", "O 0.991 3.233 0.722", "H -1.417 -0.289 3.692", "H -1.394 1.253 3.148", "H -1.693 1.408 0.553", "H -0.603 0.861 -0.557", "H -1.312 -2.239 2.106", "H -0.156 -2.479 0.946", "H 1.145 0.471 3.302", "H 3.661 -0.109 3.225", "H 3.484 0.263 0.874", "H 3.008 -1.905 1.788", "H -3.103 0.182 2.226", "H -4.289 1.014 1.622", "H -0.177 -2.441 -2.713", "H -1.061 -1.104 -2.401", "H 0.142 -0.747 -4.456", "H 1.628 -1.221 -3.615", "H -0.057 1.199 -2.783", "H 1.178 1.278 -4.049", "H 2.825 0.693 -2.410", "H 1.945 1.925 -1.794", "H 1.522 -0.053 -0.679", "H 0.600 -1.229 -0.888", "H -3.605 -0.931 0.334", "H -2.286 -1.687 0.159", "H 0.620 3.931 0.163", "H 0.357 2.465 0.623"], "intermediate 1": ["N -1.574 0.575 2.683", "Si -0.370 0.033 1.439", "N -0.916 1.212 0.249", "N -0.962 -1.626 1.376", "N 1.111 0.392 2.305", "Si 2.720 -0.178 2.087", "O -4.109 0.082 1.661", "N -0.022 -1.465 -2.345", "C 0.860 -0.805 -3.327", "C 1.054 0.689 -3.058", "N 1.909 0.963 -1.888", "O 0.904 -0.614 -0.016", "O -3.068 -1.621 -0.433", "O 0.873 3.326 0.639", "H -1.475 0.109 3.587", "H -1.542 1.577 2.879", "H -1.858 1.570 0.396", "H -0.800 0.995 -0.737", "H -1.467 -1.936 2.206", "H -0.292 -2.347 1.116", "H 0.955 0.848 3.203", "H 3.493 0.246 3.289", "H 3.416 0.394 0.904", "H 2.840 -1.658 1.990", "H -3.205 0.266 2.063", "H -3.904 -0.502 0.902", "H -0.053 -2.470 -2.525", "H -0.982 -1.129 -2.453", "H 0.471 -0.914 -4.354", "H 1.840 -1.309 -3.301", "H 0.072 1.158 -2.883", "H 1.466 1.146 -3.975", "H 2.877 0.704 -2.095", "H 1.918 1.964 -1.685", "H 1.373 0.104 -0.579", "H 0.461 -1.102 -0.802", "H -3.440 -2.516 -0.444", "H -2.273 -1.678 0.179", "H 0.209 2.595 0.478", "H 1.491 2.922 1.268"], "saddle 2": ["N -1.841 0.390 2.150", "Si -0.339 -0.038 1.171", "N -0.902 0.961 -0.181", "N -0.713 -1.769 1.245", "N 0.822 0.693 2.275", "Si 0.533 1.574 3.718", "O -4.032 -0.594 0.776", "N 0.780 -1.764 -2.067", "C 1.719 -1.161 -3.042", "C 1.663 0.366 -3.056", "N 2.273 0.972 -1.861", "O 1.138 -0.568 0.094", "O -2.371 -2.260 -0.915", "O 0.347 3.432 0.084", "H -1.888 -0.006 3.090", "H -2.040 1.387 2.243", "H -1.901 1.158 -0.200", "H -0.605 0.710 -1.121", "H -1.315 -2.065 2.011", "H 0.079 -2.407 1.186", "H 1.805 0.578 2.034", "H 1.852 2.012 4.254", "H -0.138 0.787 4.791", "H -0.295 2.796 3.524", "H -3.248 -0.232 1.298", "H -3.613 -1.194 0.128", "H 0.922 -2.776 -2.011", "H -0.192 -1.625 -2.362", "H 1.497 -1.534 -4.054", "H 2.735 -1.496 -2.781", "H 0.611 0.692 -3.112", "H 2.150 0.706 -3.987", "H 3.289 0.862 -1.894", "H 2.095 1.978 -1.848", "H 1.603 0.168 -0.396", "H 0.915 -1.226 -0.893", "H -2.595 -3.202 -0.897", "H -1.725 -2.132 -0.152", "H -0.105 2.538 0.006", "H 1.033 3.290 0.752"], "intermediate 2": ["N 0.908 -1.371 1.590", "Si 0.549 -1.648 -0.216", "N -1.168 -1.928 0.180", "N 1.153 -0.014 -0.581", "N 1.624 -3.046 -0.379", "Si 2.481 -3.897 0.836", "O 0.128 -1.741 -2.012", "N -1.079 1.651 -0.945", "C -0.832 3.104 -1.082", "C -0.616 3.796 0.255", "N 0.510 3.227 1.005", "O -0.237 0.959 2.507", "O -1.518 -0.046 -3.199", "O -2.554 0.310 1.149", "H 1.893 -1.227 1.819", "H 0.566 -2.087 2.233", "H -1.336 -2.406 1.065", "H -1.721 -2.390 -0.539", "H 1.557 0.106 -1.508", "H 1.778 0.400 0.107", "H 1.735 -3.424 -1.319", "H 3.163 -5.056 0.192", "H 3.538 -3.098 1.522", "H 1.616 -4.443 1.920", "H -0.180 -2.622 -2.265", "H -1.394 1.221 -1.838", "H -0.199 1.095 -0.696", "H -1.789 1.417 -0.225", "H -1.695 3.558 -1.589", "H 0.048 3.228 -1.732", "H -0.486 4.873 0.040", "H -1.527 3.699 0.869", "H 0.710 3.814 1.818", "H 1.360 3.238 0.436", "H 0.083 1.694 1.919", "H 0.196 0.113 2.155", "H -2.387 -0.472 -3.233", "H -0.915 -0.714 -2.747", "H -2.125 -0.493 0.733", "H -1.838 0.619 1.756"], "saddle 3": ["N 1.719 -1.324 2.111", "Si 0.909 -1.708 0.422", "N 1.921 -3.109 0.190", "N 1.387 -0.094 -0.158", "N -0.682 -1.855 1.215", "Si -2.133 -2.300 0.396", "O 0.115 -1.934 -1.192", "N -0.872 1.522 -0.219", "C -0.550 2.926 -0.571", "C 0.232 3.027 -1.871", "N -0.498 2.432 -2.996", "O 1.201 0.955 3.073", "O -0.972 -0.366 -3.153", "O -1.383 0.737 2.471", "H 2.739 -1.353 2.034", "H 1.489 -2.026 2.819", "H 2.471 -3.517 0.940", "H 1.812 -3.753 -0.588", "H 1.640 -0.057 -1.144", "H 2.095 0.404 0.378", "H -0.665 -2.098 2.206", "H -2.648 -1.229 -0.494", "H -2.080 -3.563 -0.392", "H -3.168 -2.514 1.450", "H 0.014 -2.852 -1.475", "H -1.548 1.110 -0.869", "H 0.012 0.898 -0.218", "H -1.258 1.438 0.744", "H 0.044 3.345 0.253", "H -1.494 3.489 -0.633", "H 0.468 4.095 -2.028", "H 1.192 2.497 -1.764", "H 0.051 2.527 -3.852", "H -1.368 2.945 -3.163", "H 1.441 -0.125 2.638", "H 1.426 0.923 4.013", "H -0.778 0.598 -3.021", "H -0.556 -0.854 -2.400", "H -1.278 -0.151 2.064", "H -0.448 0.917 2.786"], "intermediate 3": ["N -2.026 0.630 2.694", "Si -0.343 0.704 1.381", "N -1.476 1.403 0.227", "N -0.365 -1.048 1.571", "N 0.433 1.692 2.594", "Si 1.923 2.529 2.381", "O 3.122 -0.858 0.582", "N -0.580 -2.021 -2.736", "C 0.800 -1.830 -2.262", "C 1.427 -0.572 -2.847", "N 0.750 0.652 -2.396", "O 1.015 0.774 0.325", "O -2.567 -0.363 -1.711", "O -2.660 -2.217 0.412", "H -1.809 0.202 3.599", "H -2.409 1.557 2.897", "H -2.334 1.829 0.570", "H -1.047 2.048 -0.435", "H -0.571 -1.420 2.497", "H 0.473 -1.511 1.223", "H -0.025 1.852 3.488", "H 2.138 3.338 3.615", "H 1.932 3.477 1.235", "H 3.114 1.651 2.233", "H -2.786 0.077 2.288", "H 2.339 -0.242 0.519", "H -0.954 -2.897 -2.365", "H -0.587 -2.124 -3.754", "H 1.450 -2.687 -2.519", "H 0.778 -1.757 -1.163", "H 1.439 -0.659 -3.952", "H 2.478 -0.524 -2.519", "H 1.195 1.471 -2.813", "H -0.220 0.662 -2.717", "H 0.857 0.754 -0.668", "H 3.693 -0.449 1.248", "H -2.141 0.240 -1.046", "H -1.819 -0.893 -2.114", "H -2.805 -1.642 -0.371", "H -1.831 -1.831 0.806"], "saddle 4": ["N 0.340 -2.210 2.110", "Si 0.387 -0.730 1.216", "N 1.877 0.131 0.872", "N 0.301 0.268 2.940", "N 0.469 -1.624 -0.484", "Si 1.664 -2.851 -0.882", "O -2.374 2.147 2.069", "N 0.541 0.384 -2.151", "C -0.439 0.301 -3.259", "C -1.724 -0.404 -2.842", "N -2.301 0.183 -1.625", "O -1.048 0.040 0.821", "O 0.033 3.079 2.558", "O 1.102 2.815 0.169", "H 0.158 -3.107 1.671", "H 0.163 -2.252 3.110", "H 2.441 0.452 1.657", "H 0.703 3.023 1.073", "H 1.080 0.051 3.568", "H 0.280 1.310 2.821", "H 1.487 0.521 -2.517", "H 1.412 -4.123 -0.161", "H 1.617 -3.122 -2.341", "H 3.008 -2.339 -0.529", "H -0.553 0.029 3.452", "H -2.023 1.341 1.628", "H 1.412 1.888 0.299", "H 0.351 1.194 -1.554", "H 0.021 -0.259 -4.085", "H -0.662 1.316 -3.627", "H -2.417 -0.365 -3.702", "H -1.521 -1.468 -2.646", "H -2.535 1.167 -1.782", "H -1.424 0.032 -0.109", "H 2.505 -0.234 0.160", "H -1.519 2.614 2.327", "H -3.184 -0.282 -1.404", "H 0.297 3.750 3.203", "H 0.536 -0.647 -1.356", "H -0.461 -2.017 -0.667"], "intermediate 4": ["N 0.345 -2.193 2.116", "Si 0.390 -0.694 1.260", "N 1.870 0.136 0.851", "N 0.314 0.295 2.941", "N 0.480 -1.693 -0.481", "Si 1.703 -2.960 -0.786", "O -2.375 2.149 2.043", "N 0.565 0.463 -2.323", "C -0.502 0.423 -3.334", "C -1.715 -0.378 -2.875", "N -2.272 0.140 -1.614", "O -1.031 0.036 0.797", "O 0.032 3.055 2.600", "O 1.123 2.868 0.214", "H 0.091 -3.074 1.680", "H 0.181 -2.234 3.118", "H 2.466 0.454 1.613", "H 0.726 3.045 1.125", "H 1.103 0.090 3.561", "H 0.279 1.345 2.821", "H 1.460 0.688 -2.760", "H 1.296 -4.186 -0.069", "H 1.759 -3.218 -2.244", "H 3.011 -2.470 -0.308", "H -0.530 0.049 3.467", "H -2.022 1.348 1.596", "H 1.401 1.927 0.298", "H 0.391 1.207 -1.645", "H -0.104 -0.055 -4.242", "H -0.827 1.441 -3.624", "H -2.460 -0.367 -3.691", "H -1.429 -1.430 -2.715", "H -2.551 1.118 -1.732", "H -1.396 0.021 -0.145", "H 2.466 -0.209 0.102", "H -1.524 2.603 2.331", "H -3.131 -0.365 -1.385", "H 0.309 3.659 3.304", "H 0.562 -0.936 -1.230", "H -0.453 -2.096 -0.632"], "saddle 5": ["N -0.261 -2.208 -0.262", "Si 0.592 -0.918 -1.078", "N 2.066 -1.214 -1.977", "N -0.445 -1.376 -2.754", "N 1.588 -0.473 0.569", "Si 2.348 1.149 0.562", "O 2.084 1.017 -3.856", "N -0.261 -0.525 2.758", "C -0.649 0.778 3.317", "C -1.450 1.621 2.334", "N -2.755 1.016 2.024", "O -0.038 0.586 -1.074", "O -0.406 1.786 -3.160", "O -2.882 -1.349 0.527", "H -0.569 -3.003 -0.820", "H 0.122 -2.559 0.613", "H 2.939 -1.326 -1.465", "H -1.959 -1.594 0.271", "H -1.451 -1.275 -2.588", "H -0.215 -0.733 -3.516", "H 0.225 -1.075 3.470", "H 1.370 2.147 1.029", "H 3.484 1.097 1.517", "H 2.865 1.472 -0.780", "H -0.300 -2.325 -3.112", "H 1.171 1.372 -3.650", "H -2.794 -0.519 1.073", "H -1.090 -1.065 2.506", "H 0.270 1.328 3.576", "H -1.232 0.671 4.253", "H -1.555 2.634 2.765", "H -0.889 1.724 1.393", "H -3.316 0.942 2.876", "H -0.236 1.157 -2.041", "H 2.040 -1.917 -2.714", "H 2.190 0.285 -3.204", "H -3.280 1.632 1.399", "H -0.471 2.729 -2.953", "H 2.269 -1.202 0.809", "H 0.879 -0.487 1.368"], "intermediate 5": ["N -0.082 -2.350 -0.421", "Si 0.721 -1.126 -1.407", "N 2.293 -1.438 -2.069", "N -0.089 -2.016 -3.044", "N 1.542 -0.274 0.208", "Si 1.896 1.445 -0.138", "O -2.135 1.120 -0.366", "N -0.466 -0.478 2.298", "C -0.531 0.436 3.445", "C -0.460 1.899 3.028", "N -1.582 2.277 2.158", "O -0.063 0.248 -1.726", "O 0.405 1.488 -3.945", "O -2.789 -1.563 -0.084", "H -0.186 -3.271 -0.846", "H 0.278 -2.489 0.521", "H 3.147 -1.342 -1.529", "H -1.852 -1.879 -0.187", "H -1.110 -1.995 -2.980", "H 0.155 -1.489 -3.887", "H -0.426 -1.444 2.629", "H 0.704 2.283 0.061", "H 2.917 1.863 0.863", "H 2.494 1.611 -1.475", "H 0.181 -2.991 -3.212", "H -1.298 0.816 -0.838", "H -2.689 -0.583 -0.150", "H -1.320 -0.413 1.742", "H 0.325 0.224 4.106", "H -1.447 0.280 4.049", "H -0.415 2.514 3.946", "H 0.477 2.079 2.477", "H -2.462 2.205 2.676", "H 0.240 0.994 -3.069", "H 2.442 -2.025 -2.884", "H -1.859 1.486 0.517", "H -1.497 3.261 1.894", "H 1.343 1.722 -3.922", "H 2.365 -0.771 0.567", "H 0.834 -0.315 0.996"], "saddle 6": ["N 0.238 -2.215 -0.877", "Si 0.782 -0.772 -1.700", "N 2.441 -0.687 -2.161", "N 0.202 -1.429 -3.423", "N 1.648 -0.099 0.573", "Si 2.897 -0.974 1.411", "O 0.430 2.868 -0.460", "N 0.036 2.469 2.305", "C -1.332 2.066 2.660", "C -1.860 0.955 1.761", "N -1.051 -0.266 1.866", "O -0.142 0.513 -1.590", "O -2.715 0.445 -1.877", "O -2.602 -2.130 -0.765", "H 0.482 -3.093 -1.339", "H 0.485 -2.310 0.105", "H 3.112 -0.200 -1.575", "H -2.772 -1.235 -1.135", "H -0.806 -1.617 -3.414", "H 0.357 -0.733 -4.160", "H 0.311 3.287 2.852", "H 4.152 -0.889 0.626", "H 3.177 -0.471 2.785", "H 2.467 -2.390 1.522", "H 0.661 -2.294 -3.732", "H 0.235 1.979 -0.871", "H -1.612 -2.200 -0.796", "H 0.697 1.732 2.556", "H -1.989 2.943 2.547", "H -1.409 1.743 3.717", "H -2.923 0.784 2.019", "H -1.833 1.291 0.713", "H -1.108 -0.644 2.815", "H -1.704 0.494 -1.761", "H 2.670 -0.541 -3.142", "H 0.280 2.739 0.516", "H -1.432 -0.986 1.250", "H -3.071 1.097 -1.256", "H 0.728 -0.105 1.063", "H 1.875 0.877 0.373"], "the products' complex": ["N 0.183 3.644 -0.609", "Si -0.088 2.072 0.075", "N -0.580 1.892 1.728", "N -1.356 1.411 -0.840", "N -3.309 -0.795 0.264", "Si -3.429 -2.082 -0.876", "O -1.164 -0.845 2.488", "N 2.192 -0.580 1.552", "C 2.462 -1.759 0.712", "C 1.213 -2.253 -0.006", "N 0.196 -2.730 0.943", "O 2.334 0.726 -2.475", "O 0.963 3.081 -3.324", "O 1.412 1.395 -0.006", "H 0.988 4.167 -0.264", "H -0.621 4.269 -0.658", "H 0.108 2.137 2.440", "H -1.477 2.305 1.988", "H -1.427 1.556 -1.843", "H -1.966 0.659 -0.508", "H -4.163 -0.306 0.532", "H -4.116 -3.317 -0.396", "H -2.053 -2.471 -1.275", "H -4.178 -1.593 -2.061", "H -0.911 0.059 2.182", "H -0.631 -1.485 1.935", "H 3.296 0.839 -2.472", "H 1.523 -0.810 2.289", "H 2.894 -2.590 1.300", "H 3.211 -1.474 -0.044", "H 1.522 -3.040 -0.718", "H 0.774 -1.433 -0.598", "H 0.576 -3.496 1.504", "H -0.592 -3.127 0.429", "H 2.047 0.947 -1.551", "H 1.671 0.627 0.639", "H 0.668 3.333 -2.413", "H 1.480 2.263 -3.169", "H -2.699 -0.907 1.081", "H 3.048 -0.287 2.028"], "saddle 7": ["N -2.610 0.709 0.799", "Si -1.098 -0.083 0.114", "N -1.025 1.097 -1.203", "N -1.920 -1.640 -0.072", "N -0.076 0.203 1.519", "Si -0.463 1.006 2.984", "O -4.625 0.496 -1.087", "N 2.370 0.541 -1.314", "C 3.601 -0.175 -0.911", "C 3.523 -0.753 0.500", "N 2.598 -1.895 0.599", "O 0.406 -0.906 -0.763", "O -3.201 -1.558 -2.519", "O 0.747 3.100 -0.397", "H -2.991 0.291 1.649", "H -2.543 1.714 0.971", "H -1.903 1.560 -1.427", "H -0.586 0.802 -2.073", "H -2.704 -1.810 0.558", "H -1.330 -2.470 -0.095", "H 0.887 -0.121 1.471", "H 0.752 0.982 3.845", "H -1.567 0.370 3.756", "H -0.851 2.435 2.807", "H -3.907 0.583 -0.384", "H -4.269 -0.193 -1.683", "H 2.420 0.806 -2.301", "H 2.252 1.415 -0.789", "H 4.468 0.503 -0.968", "H 3.772 -0.987 -1.636", "H 3.184 0.032 1.197", "H 4.550 -1.024 0.803", "H 2.979 -2.695 0.088", "H 2.520 -2.196 1.573", "H 0.978 -1.476 -0.181", "H 1.285 -0.177 -1.091", "H -3.686 -2.392 -2.612", "H -2.710 -1.638 -1.642", "H 0.086 2.391 -0.653", "H 0.687 3.152 0.568"]}, "run_times": ["search by a learned potential (OrbMol-v2) plus a model of solvation (40 atoms): 862 s on 32 vCPUs (AMD EPYC).", "convergence of saddles, with the descents to their ends, by B3LYP-D4 in C-PCM water, in PySCF, 14 runs (40 atoms): 424 to 1,679 s each on 16 vCPUs (AMD EPYC, Intel Xeon).", "relaxation of the lowest candidates by B3LYP-D4 in C-PCM water, in PySCF, 8 runs (40 atoms): 72 to 1,200 s each on 16 vCPUs (AMD EPYC, Intel Xeon).", "vibrations by B3LYP-D4 in C-PCM water, in PySCF, 14 runs (40 atoms): 996 to 2,441 s each on 32 vCPUs (AMD EPYC, Intel Xeon).", "def2-TZVPD single points in PySCF, in four functionals in SMD water, and in ωB97M-V also in C-PCM and a vacuum, 17 runs (40 atoms): 985 to 1,656 s each on 8 vCPUs (AMD EPYC, Intel Xeon).", "search by a learned potential (OrbMol-v2) plus a model of solvation, 3 runs (12 to 24 atoms): 99 to 1,442 s each on 16 vCPUs (AMD EPYC).", "relaxation of the lowest candidates by B3LYP-D4 in C-PCM water, in PySCF, 4 runs (3 to 16 atoms): 17 to 183 s each on 4 vCPUs (AMD EPYC, Intel Xeon).", "vibrations by B3LYP-D4 in C-PCM water, in PySCF, 2 runs (16 to 24 atoms): 174 to 399 s each on 16 vCPUs (AMD EPYC, Intel Xeon).", "relaxation of the lowest candidates by B3LYP-D4 in C-PCM water, in PySCF (24 atoms): 288 s on 8 vCPUs (Intel Xeon).", "search by a learned potential (OrbMol-v2) plus a model of solvation, 2 runs (3 to 7 atoms): 10 to 22 s each on 4 vCPUs (AMD EPYC).", "vibrations by B3LYP-D4 in C-PCM water, in PySCF, 3 runs (3 to 12 atoms): 7 to 191 s each on 4 vCPUs (AMD EPYC).", "def2-TZVPD single points in PySCF, in four functionals in SMD water, and in ωB97M-V also in C-PCM and a vacuum, 5 runs (3 to 24 atoms): 18 to 461 s each on 4 vCPUs (AMD EPYC)."]}